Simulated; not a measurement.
{"formula": "InGeMoO6", "space_group": "P4_2nm", "property": "spontaneous polarisation and its reversal", "method": {"name": "r²SCAN+U (U = 2.7 eV on Mo), by the Berry phase along a path from a relaxed non-polar structure, at 0 K", "program": "The DFT code, with our own scripts for that structure, the path, the branch and the barrier", "known_error": "The error of these figures isn't known, since our tests against measurement counted no such run."}, "notes": ["References were sought only in the crystal's primitive cell. An antipolar order that needs a larger cell wasn't tried, and could lie far lower, even below the crystal.", "The search can miss a real ferroelectric, as in our tests it did NaNO₂, which reverses by turning its groups.", "The remaining notes are on the crystal's structure and ground state.", "The gap in r²SCAN+U may be too narrow, but a U on Mo or W can also open a gap in a crystal that is really a metal.", "r²SCAN+U can choose the wrong magnetic order, or give one to a crystal that really has none.", "A U can give moments to a compound with one d electron that really has none, as it does the metal SrVO₃, and VO₂, whose ions really pair."], "caution": "Some of these results are doubtful; see the notes after them.", "structure": {"cell": {"a": 4.61, "c": 9.335}, "sites": [["In", "2a", 0, 0, 0], ["Ge", "2a", 0, 0, 0.3349], ["Mo", "2a", 0, 0, 0.666], ["O", "4c", 0.1802, 0.1802, 0.4969], ["O", "4c", 0.2055, 0.2055, 0.1849], ["O", "4c", 0.213, 0.213, 0.8251]], "relaxed_in": "r²SCAN+U (U = 2.7 eV on Mo)", "starting_structure": "a calculated one from the Alexandria database"}, "values": {"spontaneous_polarisation_μC_per_cm2": null, "switching_barrier_upper_bound_meV_per_atom": null, "polar_well_depth_upper_bound_meV_per_atom": null, "ideal_switching_field_upper_bound_MV_per_cm": null}, "ground_state": {"method": "r²SCAN+U", "program": "dft", "energy_above_hull_meV_per_atom": 43, "magnetic_order": "antiferromagnetic"}, "notes_on_the_results": {"notes": ["Those differ slightly, which adds to the error of any difference between the runs, and can by itself fail a check.", "This run failed a check, so its figures are only in these notes, as calculated, and aren't given as values. The route that was found is so long and so high that it says little of the crystal's own polarisation.", "The polarisation came out as 19.3 μC/cm², along +c. The polarisation is the change from the reference, a non-polar structure halfway to the reversed crystal, on the one branch that the Berry phase follows over 11 points of a path from there to the crystal, which are interpolated and not relaxed. It is the charge that this route carries, and one that moves other atoms, or turns whole molecules, can give another size or the opposite sign.", "Relaxed with its symmetry held, the reference has space group P-1, and came out 235 meV per atom above the crystal.", "With its own axes and origin, it has a = 5 Å, b = 5.88 Å, c = 7.785 Å, alpha = 86.84°, beta = 89.32° and gamma = 87.49°, with In at 1a (0, 0, 0), In at 1h (0.5, 0.5, 0.5), Ge at 2i (0.1076, 0.341, 0.2551), Mo at 1b (0, 0, 0.5), Mo at 1e (0.5, 0.5, 0), O at 2i (0.0368, 0.0557, 0.7298), O at 2i (0.1444, 0.671, 0.5721), O at 2i (0.1864, 0.6401, 0.9008), O at 2i (0.2971, 0.2192, 0.0669), O at 2i (0.318, 0.1892, 0.4231) and O at 2i (0.3335, 0.5766, 0.2313).", "From the reference to the crystal, the crystal's sites move along the polarisation by In −0.80, Ge −0.01, Mo +0.75, O1 −0.09, O2 +0.19 and O3 −0.10 Å, measured from the mean of the O atoms. The largest shift in any direction is 1.86 Å, of Ge.", "Barrier to reversal: at most 1438 meV per atom, at 46% of the way from the crystal to the reference. The points between the two are interpolated and not relaxed, so the hump may be far smaller or absent on a better path, and another route could be easier. Without the hump, the barrier would be the reference's own height.", "No switching field is given, since the polarisation, as interpolated over 8 even steps, grows only slowly along part of the path, or falls there.", "The path has a gap at every point that was calculated, and the reference's is 1.50 eV.", "The search found only far references, which take a large shear, or a shift of over 1.2 Å for some atom or 0.56 Å as a root mean square. A real crystal may well not switch by so long a route.", "With a U this crystal's electrons have several states, which weren't searched again in the reference. That could therefore lie lower, so its energy, the well's depth and the field aren't given as values. Where a reference slides back into the crystal, it is relaxed again from a symmetric filling of the orbitals, which can leave it tens of meV per atom too high.", "A path with a barrier of over 300 meV per atom doesn't show that a field could reverse the crystal."]}, "run_times": {"this_property": ["r²SCAN+U relaxation, 2 runs (18 atoms, spin-polarised): 12 s (48 k-points, 4 steps) and 2.1 min (50 k-points, 21 steps) on 16 vCPUs.", "r²SCAN+U single point (18 atoms, 180 k-points, spin-polarised): 20 s on 16 vCPUs (AMD EPYC).", "r²SCAN+U single point with band energies, 3 runs (18 atoms, 180 k-points, spin-polarised): from 25 s (bands at 66 k-points) to 99 s (bands at 157 k-points) on 16 vCPUs, summing to 2.5 min.", "r²SCAN+U single point with Berry-phase polarisation, 7 runs (18 atoms, 144 k-points, spin-polarised): 20 to 61 s each on 16 vCPUs, summing to 4.3 min.", "r²SCAN+U single point with Berry-phase polarisation, 4 runs (18 atoms, 144 k-points, spin-polarised): 2.1 to 5.3 min each on 16 vCPUs, summing to 16 min.", "Together these used 6.7 vCPU-hours."]}}